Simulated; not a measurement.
{"formula": "ZrPdAgAl", "space_group": "F-43m", "property": "plasma frequency and Fermi velocity", "method": {"name": "r²SCAN", "program": "The DFT code and BoltzTraP2 26.3.1", "known_error": "In our tests on 28 metals, its plasma frequencies missed the measured ones by 13% in the median and were mostly too high, most of all in the magnets Fe and FeSn, at 1.7 and 2.6 times the measured."}, "notes": ["BoltzTraP2 interpolated the bands from 104 irreducible k-points. The sums over the Fermi surface are at 300 K, without spin–orbit coupling. The plasma frequency is Drude's, unscreened. All electrons are taken to have one mean free path λ, which isn't calculated. Correlations that make electrons heavier are left out."], "structure": {"cell": {"a": 6.505}, "sites": [["Zr", "4a", 0, 0, 0], ["Pd", "4c", 0.25, 0.25, 0.25], ["Ag", "4d", 0.75, 0.75, 0.75], ["Al", "4b", 0.5, 0.5, 0.5]], "relaxed_in": "r²SCAN", "starting_structure": "a calculated one from the Alexandria database"}, "values": {"plasma_frequency_eV": 3.92, "rms_fermi_velocity_1e5_m_per_s": 5.3, "resistivity_times_mean_free_path_1e-16_ohm_m2": 17.4}, "ground_state": {"method": "r²SCAN", "program": "dft", "energy_above_hull_meV_per_atom": 86, "magnetic_order": "none"}, "notes_on_the_results": {"notes": ["On their own k-mesh, these sums have 0.36 states per eV and atom at the Fermi level."]}, "run_times": {"this_property": ["r²SCAN single point with band energies, 3 runs (4 atoms, 9×9×9 k-mesh): from 7 s (bands at 45 k-points) to 17 s (bands at 320 k-points) on 4 vCPUs (AMD EPYC), summing to 33 s.", "BoltzTraP2, band interpolation and Boltzmann transport, 2 runs (4 atoms, 3 bands): 6 s (45 irreducible k-points) and 6 s (104 irreducible k-points) on 4 vCPUs (Intel Xeon).", "Together these used 3.0 vCPU-minutes."]}}